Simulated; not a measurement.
{"formula": "Y2AuGe", "space_group": "Amm2", "property": "optical response and colour of a metal", "method": {"name": "r²SCAN", "program": "dft", "known_error": "In our tests on 21 metals, its reflectance near 633 nm missed the measured one by 4 percentage points in the median, but by 19 to 28 in copper, TiN and AuAl₂, and in an earlier test by 38 in VN."}, "notes": ["The spectrum is that of independent particles, without local fields or spin–orbit coupling. The free electrons' damping isn't calculated, but taken as 0.1 eV. The transitions between bands are smeared by 0.1 eV, and their lifetimes, which would smooth peaks and dips, are left out.", "A reflectance is a flat surface's at normal incidence, and the colour is that of its mirror reflection in daylight. They and ε are means over polarisations. The film is free-standing and has that mean ε, and the sunlight is AM1.5G. The sphere is far smaller than the wavelength, and a value for a range is a mean over photon energy. The dip is the lowest clear local minimum from 390 to 750 nm, and its place is only rough.", "r²SCAN puts the filled d bands of Au too high, so any transitions from them begin too low, in a true metal by some tenths of an eV.", "The lowest plasmon is taken as the first energy at which ε₁ rises through zero with an ε₂ under 2, or under 5 if that zero is sharp. The strongest peak of energy loss can lie far higher. Over 8 eV ε₁ often grazes zero, so the plasmon can be many eV wide, and another zero could have counted. Its energy hasn't been tested against measurement."], "structure": {"cell": {"a": 4.272, "b": 4.09, "c": 10.872}, "sites": [["Y", "2a", 0, 0, 0], ["Y", "2b", 0.5, 0, 0.2758], ["Au", "2a", 0, 0, 0.7233], ["Ge", "2b", 0.5, 0, 0.5541]], "relaxed_in": "r²SCAN", "starting_structure": "a calculated one from the Open Quantum Materials Database"}, "values": {"unscreened_plasma_energy_of_free_electrons_eV": 2.81, "least_unscreened_plasma_energy_over_polarisations_eV": 1.93, "polarisation_of_plasmon_and_onset": "along b", "lowest_plasmon_eV": 13.64, "interband_onset_eV": null, "reflectance_percent": {"450 nm": 49, "550 nm": 47, "633 nm": 51, "650 nm": 50}, "permittivity_at_633_nm": {"ε1": 3.4, "ε2": 20}, "dip_in_reflectance": {"wavelength_nm": 520, "reflectance_percent": 45}, "interband_ε2": {"0.5 eV": 27, "0.75 eV": 22, "1 eV": 19, "1.25 eV": 16, "1.5 eV": 20, "2 eV": 20, "3 eV": 8.3, "5 eV": 10}, "colour_CIELAB": {"L*": 75, "a*": 4, "b*": 1, "C*": 4}, "sunlight_absorbed_by_an_opaque_piece_percent": 50, "daylight_through_a_10_nm_film_percent": 28, "width_of_hyperbolic_range_eV": 0.09, "absorption_of_a_small_sphere_in_water_um2_per_um3": {"400 to 700 nm": 19, "700 to 1350 nm": 6.0}, "mean_interband_ε2_from_800_to_2500_nm": 20}, "ground_state": {"method": "r²SCAN", "program": "dft", "energy_above_hull_meV_per_atom": 0, "magnetic_order": "none"}, "notes_on_the_results": {"notes": ["The free electrons' plasma energy is 2.81 eV (2.0 along a, 4.0 along b and 1.9 along c). The plasmon is given for light polarised along b, where the crystal conducts best. That polarisation's ε₁ first rises through zero at 1.28 eV, but with an ε₂ of 10 that is too damped to count as a plasmon. The lowest zero that is sharp, or has little loss, is the plasmon at 13.64 eV.", "Up to 8 eV, the mean ε₂ of the transitions between bands has local peaks of 24 at 1.6 eV and 11 at 5.2 eV. For light polarised along b, the ε₂ of the transitions between bands is already over 1 at 0.3 eV, the lowest energy that is looked at, so no onset is given. A clear window, in which it stays under 1 just above the plasmon, is looked for only where the plasmon lies under 5 eV.", "At 633 nm, depending on the polarisation, it reflects 54% along a, 48% along b and 52% along c, a contrast of 7 points by the unrounded values.", "The absorption of a small sphere of it in water has no strong, clear peak between 0.5 and 5 eV, but rises to 40 μm² per μm³ by 5 eV. The sphere's plasmon needs ε₁ near −3.5 and a small ε₂.", "From 0.79 eV to 0.88 eV the crystal is hyperbolic: ε₁ is negative for one polarisation and positive for another, and in both larger in size than ε₂. The loss matters least at 0.84 eV, where ε is 19 + 17i along a, −21 + 20i along b and 16 + 24i along c. Its lower end is set by the positive ε₁, and just beyond it ε is 17 + 17i along a. Its upper end is set by the negative ε₁, and just beyond it ε is −17 + 17i along b."]}, "run_times": {"this_property": ["r²SCAN single point with independent-particle optics (4 atoms, 672 k-points, 38 empty bands, k·p interpolation between the k-points): 21 min on 4 vCPUs (Intel Xeon)."]}}